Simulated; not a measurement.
{"material": "amorphous SiO₂/largely crystalline HfO₂ with an oxide layer of 50% Mo and 50% Pr", "family": "dipole layers between amorphous silica and largely crystalline hafnia", "design": {"dopant": "Pr", "codopant": "Mo", "share": 50}, "added_cations_1e14_per_cm2": {"Mo": 3.63, "Pr": 3.63}, "method": "Learned potentials made this structure. NEP89 quenched the two films, and PET-MAD relaxed them, and then, with every mass set to 25 u, melted the middle of the stack at 5000 K, held it at 3200 K for 4.5 ps, cooled it to 1400 K in 9 ps and then to 100 K, and relaxed it. r²SCAN in our DFT code at 500 eV (PAW, Γ point, dipole correction) then relaxed it for up to 12 steps, towards 0.12 eV/Å. Atoms tagged 0 stayed where the potentials put them, and those tagged 2 moved as one body. The undoped stacks' and crystalline oxides' values were calculated beforehand in our DFT code, with the same PAW files. A threshold shift is the vacuum step of a blank, which is the same stack with a layer of HfO₂, less this stack's. The learned potential is poor for open 4f shells, so it melted La in place of Pr, and only the DFT relaxation tells the two apart. There Pr is trivalent, with its 4f electrons held in the core, so their levels are left out of the gap.", "check_against_measurements": "This method missed its check: for six elements, differences between mean shifts were 0.32 V off, where 0.25 was allowed and predicting no change gives 0.44. That supports a large change's direction, and not its size. The other quantities are unchecked. No measured shift was compared for Mo. No measured shift was compared for Pr.", "limits": "There is no silicon channel, gate metal or fixed charge, and the layer was put at the interface by hand. The potentials have no explicit long-range electrostatics. PET-MAD's energies favour large dipoles more than r²SCAN's do, so it probably exaggerates differences between layers. The slab's free faces can set its gap. The melt's height is fixed by an assumed volume for each oxide, which the added thickness mostly repeats.", "note": "This is one small glass. Its step scatters from glass to glass by 0.6 to 1.2 V, depending on the layer, so only the mean of many is a prediction. A state's shares are as our DFT code divides it among the atoms, and another division would give other shares.", "caution": "Some of these results are doubtful; see the notes after them.", "zero_of_the_shifts": "The blank only adds HfO₂ to HfO₂, which should shift nothing, yet its vacuum step lies 0.26 ± 0.05 V from that of the stack with no layer, for an unknown cause. So the zero of these shifts is unsure by about that much, and those from the blank were mostly more negative than the measured ones.", "threshold_shift_of_all_cells_V": {"mean": -0.447, "standard_error": 0.077, "cells": 127, "mean_from_the_stack_with_no_layer": -0.185}, "r2SCAN": {"vacuum_step_hafnia_less_silica_eV": -1.846, "slab_gap_eV": 3.032, "highest_filled_state_shares": {"Si": 0.04, "O": 0.94, "Hf": 0.0, "Pr": 0.01, "Mo": 0.01}, "lowest_empty_state_shares": {"Si": 0.01, "O": 0.37, "Hf": 0.02, "Pr": 0.02, "Mo": 0.58}, "threshold_shift_V": 0.373, "largest_force_left_eV_per_angstrom": 0.118, "dopants": {"Mo": {"effective_coordination_number": 3.89, "oxygen_bond_angstrom": 1.783, "share_of_its_oxygens_on_Si": 0.17, "share_of_its_oxygens_on_Hf": 0.39}, "Pr": {"effective_coordination_number": 5.98, "oxygen_bond_angstrom": 2.415, "share_of_its_oxygens_on_Si": 0.22, "share_of_its_oxygens_on_Hf": 0.7}}, "Si_O_Si_bridges": 44, "oxygens_on_one_Si": 8, "O_O_bonds": 0}, "structure_from_the_learned_potentials": {"cell_angstrom": [10.5, 10.5, 30.0], "elements": "Si Si O O O O O Si O O Si O O O Si O O O Si O O Si Si O O O O Si O O O O Si O Si O Si O Si O O O O O Si O Si Si Si O O Si Si O O O O O O Si O O O O O Si O Si Si O Si O O O O Hf O Hf Hf Hf O O O O O O Hf Hf Hf O O O Hf Hf Hf O O O O O Hf O O O O Hf Hf O O Hf O Hf O O O Hf Hf O O O Hf Hf O O Hf O Hf Hf O Hf O Hf O O O O O O O O O O O O O O O Pr Mo O O O Mo O O O O Pr O O Mo O Pr O O O O O Mo Pr", "tags": "00011101010000001100100100011011000111101101111110000000010110110001011022212212211211211212211211212222111122221212121212111122212211111111222211111111111111111111111111", "positions_angstrom": [[7.484, 8.54, 6.119], [7.099, 0.85, 6.107], [1.597, 6.34, 5.776], [4.526, 2.318, 13.698], [8.506, 8.173, 13.232], [8.458, 10.304, 11.363], [4.735, 9.194, 8.785], [2.799, 7.213, 10.995], [6.748, 2.186, 5.241], [0.357, 0.606, 10.794], [2.865, 2.581, 6.244], [6.34, 3.605, 7.351], [8.898, 7.745, 6.165], [1.711, 3.65, 5.807], [1.023, 4.974, 6.418], [5.766, 0.5, 7.007], [0.898, 4.633, 12.638], [7.631, 7.29, 10.828], [5.43, 6.338, 5.882], [4.28, 2.982, 5.604], [6.295, 1.496, 11.827], [6.027, 9.98, 8.257], [9.657, 0.68, 7.937], [10.394, 3.824, 15.279], [5.428, 6.012, 7.497], [2.886, 7.628, 7.733], [1.308, 4.886, 8.02], [4.757, 4.942, 10.423], [9.847, 5.625, 10.49], [9.919, 5.189, 6.226], [6.586, 0.203, 9.597], [8.838, 4.971, 12.766], [6.574, 5.019, 8.134], [10.076, 2.051, 8.732], [5.82, 3.424, 5.81], [3.63, 4.506, 9.372], [6.851, 0.112, 11.191], [4.268, 6.423, 10.892], [10.047, 4.635, 11.754], [6.456, 7.503, 5.452], [4.876, 3.821, 11.592], [1.622, 2.958, 9.988], [7.07, 8.876, 7.667], [7.971, 4.954, 15.247], [7.528, 4.91, 13.694], [9.904, 3.034, 11.295], [9.254, 4.472, 16.176], [5.614, 2.766, 12.582], [9.778, 9.861, 10.508], [3.097, 2.569, 7.843], [2.08, 8.963, 5.647], [1.762, 10.338, 6.478], [2.645, 7.499, 6.128], [8.332, 1.097, 7.127], [2.472, 10.2, 7.921], [7.482, 9.965, 5.307], [10.321, 6.966, 8.177], [2.806, 8.668, 10.217], [4.007, 6.961, 5.439], [0.126, 6.885, 9.798], [2.369, 7.212, 12.516], [2.395, 1.121, 5.723], [9.388, 9.984, 8.947], [1.661, 6.472, 10.09], [0.201, 0.15, 6.807], [9.241, 6.435, 7.056], [7.943, 5.784, 7.747], [0.238, 2.143, 10.206], [3.154, 8.936, 8.655], [10.31, 8.324, 10.591], [2.358, 3.763, 8.771], [5.884, 4.93, 5.154], [5.545, 4.255, 22.829], [5.548, 7.755, 22.822], [8.073, 0.762, 23.023], [7.949, 9.574, 19.181], [8.07, 7.76, 23.02], [4.289, 0.755, 24.406], [5.494, 7.868, 20.743], [9.538, 4.258, 24.418], [2.819, 7.752, 23.013], [6.676, 0.796, 19.064], [4.449, 6.127, 17.69], [0.298, 0.768, 22.825], [6.292, 6.001, 21.092], [6.792, 3.519, 13.382], [4.29, 4.253, 24.412], [5.508, 4.086, 20.678], [2.835, 9.32, 19.805], [5.579, 2.507, 24.786], [1.328, 4.376, 19.01], [0.294, 4.255, 22.835], [9.539, 7.758, 24.407], [0.279, 7.697, 17.144], [0.16, 4.43, 20.68], [3.139, 2.501, 24.841], [1.447, 6.052, 21.168], [6.757, 9.546, 21.116], [0.33, 9.51, 24.769], [3.784, 4.593, 19.711], [1.707, 9.506, 23.302], [0.297, 7.754, 22.824], [2.823, 0.758, 23.016], [3.14, 9.503, 24.827], [9.031, 8.256, 18.031], [7.919, 2.465, 18.926], [5.398, 0.686, 20.625], [4.217, 2.325, 20.602], [8.389, 6.013, 24.84], [9.542, 0.759, 24.41], [5.55, 0.765, 22.827], [1.703, 2.505, 23.315], [3.734, 7.485, 19.801], [5.578, 9.506, 24.774], [6.632, 4.083, 19.05], [6.955, 6.008, 23.312], [2.693, 2.808, 19.38], [8.07, 4.258, 23.032], [3.957, 8.928, 16.81], [3.14, 6.008, 24.838], [0.046, 7.648, 20.749], [6.957, 9.51, 23.31], [1.454, 2.725, 21.091], [4.227, 10.497, 18.91], [3.085, 0.391, 17.186], [6.724, 2.433, 21.144], [4.288, 7.753, 24.402], [1.702, 6.002, 23.314], [8.392, 9.509, 24.838], [2.624, 6.048, 18.807], [0.329, 6.01, 24.786], [6.955, 2.509, 23.317], [1.419, 9.398, 21.2], [9.083, 0.727, 18.67], [4.198, 9.542, 21.222], [9.303, 9.212, 20.594], [9.453, 6.045, 20.206], [1.954, 1.012, 15.498], [6.547, 8.034, 19.052], [1.254, 7.807, 19.082], [8.391, 2.508, 24.846], [5.578, 6.007, 24.778], [0.331, 2.505, 24.789], [2.819, 4.254, 23.029], [1.898, 6.448, 16.97], [9.672, 5.895, 16.899], [5.406, 3.795, 16.017], [0.014, 0.833, 20.472], [4.716, 7.355, 16.405], [2.532, 9.355, 14.006], [6.233, 4.92, 9.708], [8.632, 3.541, 17.357], [7.125, 7.751, 12.366], [6.567, 6.176, 13.272], [3.233, 2.51, 17.44], [0.062, 0.223, 13.909], [1.918, 0.781, 19.041], [7.584, 6.149, 18.181], [1.375, 9.534, 16.904], [4.635, 1.043, 16.012], [1.182, 9.793, 14.907], [0.36, 8.056, 15.137], [1.838, 6.1, 14.337], [4.086, 6.744, 14.896], [9.322, 2.999, 20.221], [2.737, 3.771, 14.983], [6.455, 7.426, 16.293], [6.154, 9.354, 12.001], [4.172, 2.754, 15.554], [0.977, 2.505, 13.883]]}, "structure_after_r2SCAN": {"cell_angstrom": [10.5, 10.5, 30.0], "elements": "Si Si O O O O O Si O O Si O O O Si O O O Si O O Si Si O O O O Si O O O O Si O Si O Si O Si O O O O O Si O Si Si Si O O Si Si O O O O O O Si O O O O O Si O Si Si O Si O O O O Hf O Hf Hf Hf O O O O O O Hf Hf Hf O O O Hf Hf Hf O O O O O Hf O O O O Hf Hf O O Hf O Hf O O O Hf Hf O O O Hf Hf O O Hf O Hf Hf O Hf O Hf O O O O O O O O O O O O O O O Pr Mo O O O Mo O O O O Pr O O Mo O Pr O O O O O Mo Pr", "tags": "00011101010000001100100100011011000111101101111110000000010110110001011022212212211211211212211211212222111122221212121212111122212211111111222211111111111111111111111111", "positions_angstrom": [[7.484, 8.54, 6.119], [7.099, 0.85, 6.107], [1.597, 6.34, 5.776], [4.476, 2.384, 13.652], [8.498, 8.078, 13.037], [8.456, 10.354, 11.351], [4.735, 9.194, 8.785], [2.774, 7.242, 11.001], [6.748, 2.186, 5.241], [0.371, 0.607, 10.774], [2.865, 2.581, 6.244], [6.34, 3.605, 7.351], [8.898, 7.745, 6.165], [1.711, 3.65, 5.807], [1.023, 4.974, 6.418], [5.766, 0.5, 7.007], [0.835, 4.739, 12.6], [7.564, 7.345, 10.627], [5.43, 6.338, 5.882], [4.28, 2.982, 5.604], [6.266, 1.511, 11.815], [6.027, 9.98, 8.257], [9.657, 0.68, 7.937], [10.348, 4.189, 15.308], [5.428, 6.012, 7.497], [2.886, 7.628, 7.733], [1.308, 4.886, 8.02], [4.737, 4.975, 10.403], [9.808, 5.635, 10.427], [9.919, 5.189, 6.226], [6.593, 0.228, 9.578], [8.769, 4.971, 12.677], [6.574, 5.019, 8.134], [10.076, 2.051, 8.732], [5.82, 3.424, 5.81], [3.624, 4.534, 9.343], [6.848, 0.145, 11.17], [4.247, 6.452, 10.885], [10.006, 4.668, 11.695], [6.456, 7.503, 5.452], [4.841, 3.842, 11.558], [1.634, 2.959, 9.983], [7.07, 8.876, 7.667], [7.859, 5.13, 15.128], [7.444, 4.966, 13.583], [9.926, 3.041, 11.294], [9.123, 4.791, 16.124], [5.583, 2.793, 12.542], [9.774, 9.878, 10.505], [3.097, 2.569, 7.843], [2.08, 8.963, 5.647], [1.762, 10.338, 6.478], [2.645, 7.499, 6.128], [8.332, 1.097, 7.127], [2.472, 10.2, 7.921], [7.482, 9.965, 5.307], [10.321, 6.966, 8.177], [2.782, 8.686, 10.207], [4.007, 6.961, 5.439], [0.115, 6.905, 9.79], [2.336, 7.305, 12.508], [2.395, 1.121, 5.723], [9.383, 9.985, 8.945], [1.64, 6.484, 10.104], [0.201, 0.15, 6.807], [9.241, 6.435, 7.056], [7.943, 5.784, 7.747], [0.255, 2.142, 10.198], [3.154, 8.936, 8.655], [10.289, 8.334, 10.595], [2.361, 3.769, 8.763], [5.884, 4.93, 5.154], [5.27, 4.592, 22.693], [5.272, 8.093, 22.687], [7.798, 1.099, 22.887], [7.749, 9.914, 19.037], [7.795, 8.097, 22.884], [4.013, 1.092, 24.27], [5.284, 8.192, 20.601], [9.263, 4.595, 24.282], [2.543, 8.089, 22.878], [6.454, 1.134, 18.926], [4.25, 6.435, 17.612], [0.023, 1.105, 22.689], [6.056, 6.332, 20.97], [6.766, 3.532, 13.346], [4.015, 4.59, 24.276], [5.27, 4.414, 20.537], [2.617, 9.627, 19.73], [5.303, 2.844, 24.65], [1.101, 4.691, 18.882], [0.019, 4.593, 22.699], [9.264, 8.096, 24.271], [0.116, 8.027, 17.005], [-0.063, 4.743, 20.545], [2.864, 2.838, 24.705], [1.186, 6.388, 21.037], [6.515, 9.884, 20.983], [0.055, 9.847, 24.633], [3.549, 4.901, 19.588], [1.432, 9.843, 23.166], [0.021, 8.091, 22.689], [2.547, 1.096, 22.88], [2.865, 9.84, 24.691], [8.886, 8.624, 17.923], [7.703, 2.797, 18.856], [5.167, 1.004, 20.483], [3.998, 2.639, 20.424], [8.114, 6.351, 24.704], [9.267, 1.096, 24.274], [5.274, 1.103, 22.691], [1.428, 2.843, 23.179], [3.522, 7.797, 19.701], [5.303, 9.844, 24.638], [6.423, 4.433, 18.942], [6.68, 6.345, 23.176], [2.465, 3.118, 19.227], [7.795, 4.596, 22.896], [3.836, 9.194, 16.641], [2.865, 6.345, 24.702], [-0.202, 7.991, 20.601], [6.682, 9.847, 23.174], [1.231, 3.051, 20.955], [4.037, 10.746, 18.803], [2.937, 0.646, 17.07], [6.48, 2.764, 21.005], [4.012, 8.09, 24.266], [1.427, 6.34, 23.178], [8.116, 9.846, 24.702], [2.413, 6.363, 18.701], [0.054, 6.347, 24.65], [6.679, 2.846, 23.181], [1.154, 9.72, 21.072], [8.869, 1.08, 18.557], [3.955, 9.867, 21.133], [9.068, 9.563, 20.477], [9.217, 6.367, 20.046], [1.926, 1.219, 15.312], [6.366, 8.352, 18.934], [1.047, 8.12, 18.958], [8.116, 2.845, 24.71], [5.303, 6.344, 24.642], [0.055, 2.842, 24.653], [2.544, 4.592, 22.893], [1.69, 6.722, 16.866], [9.455, 6.262, 16.783], [5.262, 4.039, 15.864], [-0.175, 1.154, 20.329], [4.586, 7.602, 16.294], [2.403, 9.626, 13.739], [6.22, 4.937, 9.704], [8.499, 3.908, 17.339], [7.081, 7.74, 12.192], [6.462, 6.174, 13.074], [3.032, 2.772, 17.305], [-0.09, 0.468, 13.821], [1.719, 1.07, 18.934], [7.451, 6.463, 18.112], [1.23, 9.811, 16.739], [4.56, 1.293, 16.034], [1.092, 10.004, 14.716], [0.312, 8.274, 14.979], [1.698, 6.216, 14.331], [3.932, 6.938, 14.824], [9.099, 3.293, 20.17], [2.622, 3.935, 14.827], [6.333, 7.621, 16.191], [6.144, 9.376, 11.951], [4.062, 2.948, 15.432], [0.772, 2.716, 13.896]]}, "notes_on_the_results": {"known_limit": "Where our DFT code holds a lanthanide's 4f shell in the core, it uses pslibrary's PAW files with an added f projector. That projector was set by agreement with VASP, so a repeat in VASP isn't wholly independent. "}, "run_times": ["melt and quench of 2 cells with the learned potential PET-MAD, 64 runs (170 atoms): 4,188 to 8,327 s each on 4 vCPUs (AMD EPYC).", "r²SCAN relaxation in our DFT code, 128 runs (170 atoms): 178 to 1,289 s each on 16 vCPUs (AMD EPYC, Intel Xeon).", "HSE06 single point in our DFT code, 4 runs (170 atoms): 519 to 1,327 s each on 16 vCPUs (AMD EPYC, Intel Xeon)."]}